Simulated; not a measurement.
{"material": "amorphous SiO₂/largely crystalline HfO₂ with an oxide layer of 50% Tb and 50% Ti", "family": "dipole layers between amorphous silica and largely crystalline hafnia", "design": {"dopant": "Tb", "codopant": "Ti", "share": 50}, "added_cations_1e14_per_cm2": {"Tb": 3.63, "Ti": 3.63}, "method": "Learned potentials made this structure. NEP89 quenched the two films, and PET-MAD relaxed them, and then, with every mass set to 25 u, melted the middle of the stack at 5000 K, held it at 3200 K for 4.5 ps, cooled it to 1400 K in 9 ps and then to 100 K, and relaxed it. r²SCAN in our DFT code at 500 eV (PAW, Γ point, dipole correction) then relaxed it for up to 12 steps, towards 0.12 eV/Å. Atoms tagged 0 stayed where the potentials put them, and those tagged 2 moved as one body. The undoped stacks' and crystalline oxides' values were calculated beforehand in our DFT code, with the same PAW files. A threshold shift is the vacuum step of a blank, which is the same stack with a layer of HfO₂, less this stack's. The learned potential is poor for open 4f shells, so it melted Y in place of Tb, and only the DFT relaxation tells the two apart. There Tb is trivalent, with its 4f electrons held in the core, so their levels are left out of the gap.", "check_against_measurements": "This method missed its check: for six elements, differences between mean shifts were 0.32 V off, where 0.25 was allowed and predicting no change gives 0.44. That supports a large change's direction, and not its size. The other quantities are unchecked. No measured shift was compared for Tb. Measured with Ti alone, in other stacks: about +0.25 V for 1 nm of its oxide (Maeng et al., Applied Physics Letters 96, 082905, 2010).", "limits": "There is no silicon channel, gate metal or fixed charge, and the layer was put at the interface by hand. The potentials have no explicit long-range electrostatics. PET-MAD's energies favour large dipoles more than r²SCAN's do, so it probably exaggerates differences between layers. The slab's free faces can set its gap. The melt's height is fixed by an assumed volume for each oxide, which the added thickness mostly repeats.", "note": "This is one small glass. Its step scatters from glass to glass by 0.6 to 1.2 V, depending on the layer, so only the mean of many is a prediction. A state's shares are as our DFT code divides it among the atoms, and another division would give other shares.", "caution": "Some of these results are doubtful; see the notes after them.", "zero_of_the_shifts": "The blank only adds HfO₂ to HfO₂, which should shift nothing, yet its vacuum step lies 0.26 ± 0.05 V from that of the stack with no layer, for an unknown cause. So the zero of these shifts is unsure by about that much, and those from the blank were mostly more negative than the measured ones. This layer's mean shift is negative from the blank and positive from the stack with no layer, so the calculation doesn't show which way it moves a threshold.", "threshold_shift_of_all_cells_V": {"mean": -0.234, "standard_error": 0.068, "cells": 128, "mean_from_the_stack_with_no_layer": 0.031}, "r2SCAN": {"vacuum_step_hafnia_less_silica_eV": -1.094, "slab_gap_eV": 2.866, "highest_filled_state_shares": {"O": 0.94, "Si": 0.03, "Hf": 0.0, "Tb": 0.01, "Ti": 0.02}, "lowest_empty_state_shares": {"O": 0.21, "Si": 0.02, "Hf": 0.0, "Tb": 0.01, "Ti": 0.76}, "threshold_shift_V": -0.465, "largest_force_left_eV_per_angstrom": 0.112, "dopants": {"Tb": {"effective_coordination_number": 5.06, "oxygen_bond_angstrom": 2.264, "share_of_its_oxygens_on_Si": 0.56, "share_of_its_oxygens_on_Hf": 0.39}, "Ti": {"effective_coordination_number": 4.14, "oxygen_bond_angstrom": 1.875, "share_of_its_oxygens_on_Si": 0.28, "share_of_its_oxygens_on_Hf": 0.56}}, "Si_O_Si_bridges": 41, "oxygens_on_one_Si": 14, "O_O_bonds": 0}, "structure_from_the_learned_potentials": {"cell_angstrom": [10.5, 10.5, 29.0], "elements": "O O Si O O O O Si Si O O Si O O O Si O O Si Si Si O O Si O O O Si O O Si Si O O O O O Si Si O O O Si Si O O Si O O Si O O O O O O O O O Si O Si Si O O O O Si Si O O Si O Hf O Hf O Hf Hf O O Hf Hf O O O O Hf O O O O O O O Hf O Hf O Hf O Hf O O Hf O O Hf O O O Hf O Hf O O O O O Hf O O O Hf O O O O Hf Hf O Hf Hf Hf O O O Hf O O O O O Hf O O O O O Tb O O O Ti Tb Ti O O Tb Ti O O Tb O O Ti", "tags": "0111010001010011100100100000110011000100101011101110101000011010111101111122111211212222112221121111121221112222222211111211121212211212222112221111111111111111111111", "positions_angstrom": [[2.293, 9.936, 7.119], [6.276, 0.104, 10.885], [4.154, 6.327, 11.379], [2.862, 5.744, 10.548], [10.026, 10.475, 7.324], [9.392, 5.376, 11.824], [7.614, 9.796, 6.015], [3.198, 8.731, 6.525], [0.568, 2.601, 8.592], [1.123, 0.716, 15.157], [9.346, 1.275, 5.227], [6.688, 8.786, 15.061], [1.461, 1.271, 8.6], [9.196, 4.045, 5.359], [5.6, 2.408, 11.899], [6.55, 6.046, 9.68], [9.858, 8.081, 11.347], [6.15, 9.936, 8.171], [1.002, 10.329, 8.019], [8.814, 4.08, 12.69], [3.392, 6.002, 7.401], [3.493, 7.612, 7.677], [7.356, 4.271, 13.248], [0.441, 7.893, 5.724], [5.853, 1.203, 6.209], [0.282, 7.858, 7.366], [1.754, 5.787, 7.467], [6.083, 5.442, 6.666], [8.003, 6.652, 10.042], [8.29, 9.048, 15.086], [0.398, 6.431, 8.176], [9.341, 2.633, 6.148], [6.4, 4.471, 10.14], [3.84, 3.329, 10.393], [2.081, 8.043, 5.452], [0.166, 2.857, 7.05], [4.703, 9.292, 6.043], [2.902, 4.41, 9.62], [6.062, 10.117, 6.554], [10.09, 9.16, 5.143], [1.65, 9.441, 11.78], [6.029, 2.026, 8.67], [2.821, 8.856, 12.769], [9.2, 10.286, 5.919], [0.768, 9.419, 9.376], [1.494, 3.776, 9.244], [0.246, 9.385, 10.912], [9.614, 5.577, 7.581], [2.986, 2.611, 16.438], [5.314, 3.729, 11.074], [9.872, 2.366, 9.637], [6.267, 6.156, 8.109], [2.169, 8.403, 14.163], [4.55, 5.86, 6.2], [6.209, 9.136, 13.544], [10.116, 6.56, 5.212], [7.469, 5.895, 5.893], [5.995, 3.833, 6.67], [8.076, 2.392, 7.128], [5.619, 0.512, 9.378], [4.062, 0.549, 9.738], [9.087, 5.544, 6.004], [10.058, 1.815, 11.176], [3.85, 4.76, 8.371], [9.838, 0.192, 11.213], [3.872, 10.155, 12.708], [5.358, 6.856, 10.438], [9.448, 6.604, 10.784], [6.465, 2.39, 7.152], [8.907, 2.633, 11.953], [0.206, 6.383, 9.747], [10.147, 4.734, 15.259], [8.071, 4.887, 18.298], [8.28, 0.847, 19.652], [4.717, 0.614, 21.847], [8.209, 1.876, 23.426], [3.934, 6.156, 15.462], [1.135, 0.574, 19.755], [2.15, 6.968, 15.664], [6.455, 3.027, 23.855], [5.991, 9.593, 16.268], [8.355, 6.306, 19.706], [9.955, 4.462, 22.324], [10.18, 7.1, 19.477], [4.717, 5.864, 21.842], [9.962, 0.586, 23.8], [1.206, 0.62, 21.843], [4.711, 7.124, 23.423], [2.046, 7.032, 17.667], [6.354, 4.682, 20.191], [9.965, 8.277, 23.853], [8.213, 8.592, 22.04], [4.714, 8.591, 22.035], [1.288, 4.408, 18.299], [6.481, 2.083, 20.106], [4.71, 1.876, 23.426], [3.005, 7.27, 19.966], [3.104, 8.682, 18.468], [5.06, 2.313, 18.103], [1.325, 6.018, 19.627], [7.998, 7.566, 17.983], [1.207, 1.877, 23.425], [4.813, 4.902, 18.103], [1.206, 3.344, 22.034], [1.208, 7.127, 23.42], [2.946, 9.952, 20.19], [0.339, 8.23, 16.023], [8.935, 7.656, 16.262], [6.466, 0.586, 23.798], [4.709, 3.338, 22.031], [2.959, 5.834, 23.786], [9.962, 9.714, 22.327], [8.205, 5.87, 21.843], [2.958, 4.457, 22.321], [8.207, 3.343, 22.036], [1.201, 5.867, 21.84], [4.661, 10.157, 18.306], [10.002, 3.923, 13.853], [6.519, 7.316, 19.96], [3.158, 3.51, 18.24], [2.84, 1.932, 19.46], [2.959, 8.274, 23.852], [3.124, 4.695, 20.129], [4.784, 6.166, 19.76], [9.93, 10.091, 20.249], [6.46, 5.835, 23.799], [1.361, 10.012, 18.041], [6.459, 8.276, 23.857], [4.735, 0.99, 19.801], [6.465, 9.71, 22.329], [8.217, 0.619, 21.845], [9.752, 3.653, 18.355], [6.476, 8.887, 18.478], [6.458, 4.461, 22.326], [5.685, 1.207, 14.294], [9.957, 3.028, 23.853], [2.959, 0.585, 23.794], [8.211, 7.124, 23.427], [2.958, 3.026, 23.851], [4.842, 7.519, 18.033], [6.408, 10.035, 20.198], [1.212, 8.594, 22.029], [9.956, 5.836, 23.796], [2.962, 9.71, 22.326], [6.63, 7.212, 15.579], [1.015, 2.091, 11.81], [7.948, 10.205, 18.153], [1.203, 5.279, 15.158], [4.786, 4.973, 12.126], [5.459, 3.443, 13.955], [10.142, 3.568, 16.361], [8.028, 2.447, 18.264], [9.113, 5.911, 15.443], [6.538, 3.436, 18.769], [1.661, 2.746, 14.619], [5.426, 5.936, 16.42], [10.231, 1.932, 19.282], [9.931, 4.684, 20.17], [4.581, 0.758, 16.294], [1.336, 9.817, 16.148], [3.09, 9.32, 16.354], [3.338, 2.635, 13.429], [3.038, 1.438, 11.457], [6.002, 4.403, 15.87], [3.619, 7.53, 12.267], [5.735, 0.172, 12.704]]}, "structure_after_r2SCAN": {"cell_angstrom": [10.5, 10.5, 29.0], "elements": "O O Si O O O O Si Si O O Si O O O Si O O Si Si Si O O Si O O O Si O O Si Si O O O O O Si Si O O O Si Si O O Si O O Si O O O O O O O O O Si O Si Si O O O O Si Si O O Si O Hf O Hf O Hf Hf O O Hf Hf O O O O Hf O O O O O O O Hf O Hf O Hf O Hf O O Hf O O Hf O O O Hf O Hf O O O O O Hf O O O Hf O O O O Hf Hf O Hf Hf Hf O O O Hf O O O O O Hf O O O O O Tb O O O Ti Tb Ti O O Tb Ti O O Tb O O Ti", "tags": "0111010001010011100100100000110011000100101011101110101000011010111101111122111211212222112221121111121221112222222211111211121212211212222112221111111111111111111111", "positions_angstrom": [[2.293, 9.936, 7.119], [6.358, 0.21, 10.817], [4.188, 6.372, 11.345], [2.891, 5.759, 10.546], [10.026, 10.475, 7.324], [9.436, 5.41, 11.79], [7.614, 9.796, 6.015], [3.198, 8.731, 6.525], [0.568, 2.601, 8.592], [1.527, 0.812, 15.137], [9.346, 1.275, 5.227], [7.104, 9.04, 14.88], [1.461, 1.271, 8.6], [9.196, 4.045, 5.359], [5.713, 2.475, 11.897], [6.592, 6.092, 9.674], [9.937, 8.106, 11.371], [6.15, 9.936, 8.171], [1.002, 10.329, 8.019], [8.866, 4.121, 12.659], [3.392, 6.002, 7.401], [3.493, 7.612, 7.677], [7.406, 4.354, 13.191], [0.441, 7.893, 5.724], [5.853, 1.203, 6.209], [0.282, 7.858, 7.366], [1.754, 5.787, 7.467], [6.083, 5.442, 6.666], [8.036, 6.725, 10.034], [8.718, 9.216, 14.8], [0.398, 6.431, 8.176], [9.341, 2.633, 6.148], [6.455, 4.521, 10.136], [3.905, 3.358, 10.389], [2.081, 8.043, 5.452], [0.166, 2.857, 7.05], [4.703, 9.292, 6.043], [2.923, 4.412, 9.632], [6.062, 10.117, 6.554], [10.09, 9.16, 5.143], [1.724, 9.512, 11.807], [6.029, 2.026, 8.67], [2.98, 8.978, 12.726], [9.2, 10.286, 5.919], [0.799, 9.428, 9.388], [1.521, 3.76, 9.255], [0.304, 9.423, 10.935], [9.614, 5.577, 7.581], [3.537, 2.916, 16.21], [5.373, 3.777, 11.071], [9.856, 2.372, 9.615], [6.267, 6.156, 8.109], [2.457, 8.593, 14.206], [4.55, 5.86, 6.2], [6.492, 9.431, 13.428], [10.116, 6.56, 5.212], [7.469, 5.895, 5.893], [5.995, 3.833, 6.67], [8.076, 2.392, 7.128], [5.629, 0.527, 9.348], [4.077, 0.534, 9.703], [9.087, 5.544, 6.004], [10.067, 1.846, 11.163], [3.85, 4.76, 8.371], [9.879, 0.218, 11.222], [4.021, 10.254, 12.638], [5.387, 6.909, 10.408], [9.482, 6.652, 10.78], [6.465, 2.39, 7.152], [8.917, 2.66, 11.943], [0.228, 6.402, 9.742], [10.406, 4.868, 15.085], [8.633, 5.029, 18.176], [8.855, 1.003, 19.487], [5.286, 0.855, 21.683], [8.778, 2.116, 23.262], [4.291, 6.168, 15.279], [1.702, 0.748, 19.588], [2.508, 6.983, 15.534], [7.024, 3.268, 23.691], [6.553, 9.86, 16.155], [8.871, 6.503, 19.529], [10.524, 4.702, 22.16], [10.694, 7.297, 19.295], [5.285, 6.104, 21.678], [10.531, 0.826, 23.636], [1.775, 0.86, 21.679], [5.28, 7.364, 23.26], [2.591, 7.174, 17.504], [6.907, 4.918, 20.02], [10.534, 8.517, 23.689], [8.781, 8.832, 21.876], [5.283, 8.831, 21.871], [1.823, 4.61, 18.105], [7.036, 2.306, 19.969], [5.279, 2.117, 23.262], [3.539, 7.479, 19.805], [3.646, 8.872, 18.314], [5.586, 2.526, 17.972], [1.845, 6.222, 19.463], [8.443, 7.673, 17.76], [1.776, 2.117, 23.261], [5.288, 5.134, 17.949], [1.775, 3.584, 21.87], [1.777, 7.368, 23.256], [3.512, 10.165, 20.037], [0.756, 8.282, 15.996], [9.329, 7.845, 16.032], [7.035, 0.826, 23.634], [5.278, 3.578, 21.868], [3.527, 6.075, 23.622], [10.531, 9.954, 22.163], [8.774, 6.11, 21.679], [3.526, 4.698, 22.157], [8.775, 3.583, 21.872], [1.77, 6.108, 21.676], [5.207, 10.326, 18.198], [10.099, 3.97, 13.773], [7.054, 7.551, 19.805], [3.7, 3.739, 18.083], [3.373, 2.116, 19.239], [3.528, 8.514, 23.688], [3.656, 4.901, 19.966], [5.325, 6.383, 19.598], [10.496, 10.286, 20.092], [7.029, 6.075, 23.635], [1.906, 10.12, 17.903], [7.028, 8.516, 23.693], [5.286, 1.2, 19.648], [7.034, 9.95, 22.165], [8.786, 0.859, 21.681], [10.31, 3.828, 18.24], [7.018, 9.099, 18.308], [7.027, 4.701, 22.162], [5.851, 1.432, 14.238], [10.526, 3.268, 23.689], [3.528, 0.825, 23.63], [8.78, 7.364, 23.264], [3.527, 3.266, 23.687], [5.371, 7.713, 17.854], [6.987, 10.275, 20.024], [1.78, 8.834, 21.866], [10.525, 6.076, 23.632], [3.531, 9.95, 22.162], [6.96, 7.464, 15.352], [1.028, 2.148, 11.75], [8.572, 10.316, 18.006], [1.462, 5.418, 14.881], [4.837, 5.037, 12.099], [5.495, 3.648, 14.002], [10.58, 3.752, 16.234], [8.594, 2.6, 18.134], [9.402, 6.057, 15.296], [7.108, 3.606, 18.632], [1.903, 2.871, 14.61], [5.835, 6.166, 16.253], [10.812, 2.111, 19.13], [10.52, 4.892, 20.014], [4.967, 0.923, 16.196], [1.837, 9.857, 16.005], [3.641, 9.542, 16.218], [3.442, 2.745, 13.259], [3.042, 1.472, 11.41], [6.472, 4.648, 15.777], [3.659, 7.585, 12.236], [5.876, 0.424, 12.607]]}, "notes_on_the_results": {"known_limit": "Where our DFT code holds a lanthanide's 4f shell in the core, it uses pslibrary's PAW files with an added f projector. That projector was set by agreement with VASP, so a repeat in VASP isn't wholly independent. "}, "run_times": ["melt and quench of 2 cells with the learned potential PET-MAD, 64 runs (166 atoms): 2,041 to 7,983 s each on 4 vCPUs (AMD EPYC, Intel Xeon).", "r²SCAN relaxation in our DFT code, 128 runs (166 atoms): 125 to 1,268 s each on 16 vCPUs (AMD EPYC, Intel Xeon).", "HSE06 single point in our DFT code, 4 runs (166 atoms): 578 to 921 s each on 16 vCPUs (AMD EPYC, Intel Xeon)."]}